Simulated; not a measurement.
{"material": "amorphous Ti₀.₈Mg₀.₂O₁.₅₄N₀.₁₇ on 4H-SiC", "family": "amorphous insulators on GaN and silicon carbide", "design": {"channel": "4H-SiC", "host": "Ti", "guest": "Mg", "share": 0.2, "nitrogen": 0.1}, "what": "band alignment of amorphous Ti₀.₈Mg₀.₂O₁.₅₄N₀.₁₇ on 4H-SiC(0001)", "method": "The line-up is the mean of 10 stacks in r²SCAN, and the insulator's edges are the median of 6 vibrating cells in dielectric-dependent PBE0. All were quenched with the learned potential PET-MAD. The channel's edges are HSE06's, with spin–orbit coupling. The code is our DFT code, but for the channel's lattice and spin–orbit shift and the permittivity, which are VASP's. The interfaces are abrupt, with no interlayer. A stack has a gap if r²SCAN gives it over 0.3 eV at its one k-point. The others are averaged in, and the barriers are unsound if they are the majority. The optical permittivity is from r²SCAN in VASP.", "check_against_measurements": {"summary": "Barriers for holes were compared with 18 photoemission values from three groups, mostly of simple oxides on GaN. A change of insulator within one group's values was 0.63 eV off, against 1.03 eV for predicting no change, but among the metal oxides alone it was hardly better than predicting no change. Barriers for electrons failed the same check (1.6 eV off, no better than no change), and oxynitrides, the interface's own dipole and the other properties are unchecked.", "properties": {"barrier for holes": {"bar": "missed, with an error in a change of 0.63 eV, where 0.5 was allowed and predicting no change gives 1.03", "least_change_taken_as_resolved": "0.65 eV"}}, "failed": {"barrier for electrons": "an error in a change of 1.63 eV, against a bar of 0.50 and 1.60 for predicting no change"}}, "known_limit": "Against 12 measured cases on GaN and SiC, ten of this method's conduction edges were within about 0.8 eV, as often high as low. MgO's was about 3 eV too low, and that of an oxide of Al and Ti 1.5 eV too high. So a change in the barrier for electrons between insulators was no better than predicting none.", "caveats": ["By our own rule, a cell is partly crystallised if its cations' strongest Bragg peak is over half a perfect crystal's. Glassy ones have 0.15 to 0.4 of it, and some lie between.", "The hybrid's gaps of these glasses can miss those of real films by about 2 eV either way. Silica's is 9.9 eV against a measured 8.9 (Afanas'ev and Stesmans, 2000), and MgO's barriers on GaN are 2.3 eV for holes and 0.1 for electrons, against a measured 1.2 and 2.8 (Supardan and colleagues, 2019)."], "percent_of_stacks_with_a_gap": 100.0, "channel_gap_ev": 3.137, "values": {"electron_barrier_ev": -0.456, "hole_barrier_ev": 1.424, "insulator_gap_ev": 4.105}, "standard_errors_of_sampling": {"electron_barrier_ev": 0.077, "hole_barrier_ev": 0.071, "insulator_gap_ev": 0.061}, "partly_crystallised_but_counted_with_the_rest": {"stacks": "0 of 10", "cells_of_the_glass": "0 of 6"}, "definitions": "The barrier for holes is the channel's valence edge less the insulator's, and that for electrons is the insulator's conduction edge less the channel's. By our own rule, the glass's valence edge passes over one filled level for every 20 anions, which in oxides usually puts it 0.2 to 0.7 eV under the highest, and with nitrogen can put it further. Its conduction edge passes over up to as many empty levels that are spread over fewer than ten atoms.", "run_times": ["r²SCAN and HSE06 on the channel's crystal in our DFT code (8 atoms): 8 s on 16 vCPUs (Intel Xeon).", "melt, quench and vibrations of the glass with PET-MAD, 6 runs (109 atoms): 1,900 to 3,151 s each on 4 vCPUs (AMD EPYC).", "r²SCAN relaxation of the glass in our DFT code, 6 runs (109 atoms): 133 to 521 s each on 16 vCPUs (AMD EPYC, Intel Xeon).", "levels of the glass in our DFT code, once with HSE06 and twice with dielectric-dependent PBE0, 6 runs (109 atoms): 459 to 839 s each on 16 vCPUs (AMD EPYC, Intel Xeon).", "melt and quench of the insulator on the channel with PET-MAD, 10 runs (288 atoms): 642 to 1,975 s each on 16 vCPUs (AMD EPYC, Intel Xeon).", "r²SCAN relaxation of the stack in our DFT code, 10 runs (384 atoms): 192 to 685 s each on 16 vCPUs (AMD EPYC, Intel Xeon)."]}